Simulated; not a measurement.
{"formula": "ZrCo2Sn2", "space_group": "Pmmn", "property": "altermagnetism and spin splitting", "method": {"name": "r²SCAN", "program": "dft", "known_error": "Its classing of a given order agreed with a second analysis for all 137 antiferromagnets in our tests, so it is as sure as the calculated order and structure."}, "notes": ["The values leave out spin–orbit coupling.", "The remaining notes are on the crystal's structure and ground state.", "r²SCAN puts the magnetic metals Cr, Fe and Co too low in energy beside many of their compounds, so one that has been made can seem unstable, most of all where that element is among its competing phases. r²SCAN puts grey tin, the reference for Sn, about 0.1 eV per atom too far below white tin, the metal (against the real difference in Mehl et al., arXiv:2010.07168). So a metal's formation energy can be about 0.1 eV too high for each Sn atom, as our fit to measured intermetallics also finds, with a wide scatter. That changes its energy above the hull only where elemental Sn is a competing phase.", "r²SCAN can give a metal moments that are too large, or that the real one lacks, and can choose the wrong order."], "caution": "The crystal's structure or ground state is in some doubt; see the notes after the results.", "values": {"is_altermagnet": false, "largest_spin_moment_within_a_sphere_μB": 1.19}, "structure": {"origin_choice": 2, "cell": {"a": 4.312, "b": 4.394, "c": 9.338}, "sites": [["Zr", "2a", 0.25, 0.25, 0.172], ["Co", "2b", 0.25, 0.75, 0.3292], ["Co", "2b", 0.25, 0.75, 0.9988], ["Sn", "2a", 0.25, 0.25, 0.4963], ["Sn", "2a", 0.25, 0.25, 0.8313]], "relaxed_in": "r²SCAN", "starting_structure": "a calculated one from the Alexandria database"}, "ground_state": {"method": "r²SCAN", "program": "dft", "energy_above_hull_meV_per_atom": 84, "magnetic_order": "antiferromagnetic", "kind_of_order_is_decided_in_this_method": false}, "notes_on_the_results": {"notes": ["In the calculated order, spins are parallel out to 9.23 Å, and opposed in all of the Co2–Co2 pairs at 9.34 Å and in none at 9.68 Å. That leaves out the Co atoms with smaller moments. An element's sites are numbered as they come in the structure. The real crystal's pattern can be another.", "It isn't an altermagnet, since a translation takes one spin's atoms to the other's, which makes the two spins' bands the same at every k-point. None of the orders that were searched is one.", "The remaining notes are on the crystal's structure and ground state.", "The magnetic order is undecided, since the lowest states are too close to rank with confidence."]}}